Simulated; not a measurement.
{"formula": "Cd4TeS3", "space_group": "R3m", "property": "Seebeck coefficient against doping and temperature", "of": {"carriers": "electrons"}, "method": {"name": "Boltzmann equation at a constant relaxation time, on HSE06's bands with spin–orbit coupling, as our own script fitted them to its levels and r²SCAN's", "program": "The DFT code and BoltzTraP2 26.3.1", "known_error": "In our tests on five undoped semimetals at 300 K, it had the wrong sign in two, and missed the measured coefficients by 8 to 79 μV/K, while it gave another, Fe₂VAl, a false gap of about 1 eV. In later tests with the DFT code on ScAs and WSi₂, whose bands overlap by over 1 eV, it had the right signs, and missed their small coefficients by up to 7 μV/K. In our tests on 16 doped crystals with gaps under 1 eV in r²SCAN, it missed 66 measured coefficients by 20 μV/K in the median, and nine in ten by under 70. Our checks add no k-points between the lines that a note describes, so a value can occasionally be off by several times what they show, above all where many bands cross near an edge, as in a supercell."}, "notes": ["The undoped values hang on the gap, and the coefficient above all on the assumption that electrons and holes have the same relaxation time. At 300 K they hold only for a perfect crystal, since a real one's defects can outnumber so few carriers.", "Each mass is that of one parabolic band with as many electrons and the same conductivity or Seebeck coefficient. Those are of the electrons alone, and count the undoped crystal's own among them.", "The values without an axis are for grains of all orientations side by side.", "While one sign of carrier conducts, the coefficient depends on how the relaxation time changes with energy, and not on its length. The second set of values has scattering in proportion to the density of states, which in doped crystals missed measurements by more, nearly always falling short, and sometimes had the wrong sign.", "The highest power factor is sought among the dopings of 10¹⁷ to 10²¹ per cm³ that give the coefficient the carriers' own sign, and leave the Fermi level within 0.5 eV of the gap.", "Doping only moves the Fermi level in the static crystal's bands, which is crude at 10²¹ per cm³. Phonon drag and polarons are left out, and whether the crystal can be so doped or so heated isn't calculated.", "The remaining notes are on the crystal's structure and ground state.", "With spin–orbit coupling a gap in r²SCAN+rVV10 is usually too narrow, so it needn't be nearer the real one than the gap without."], "caution": "Some of these results are doubtful; see the notes after them.", "values": {"net_doping_per_cm3": [1e+18, 1e+19, 1e+20, 1e+21], "seebeck_coefficient_microvolt_per_K": {"300 K": [-248, -94, -27, null], "600 K": [-297, -163, -53, null], "900 K": [-166, -202, -77, null]}, "seebeck_coefficient_with_scattering_by_density_of_states_microvolt_per_K": {"300 K": [-194, -57, -9, null], "600 K": [-269, -110, -19, null], "900 K": [-226, -149, -30, null]}, "seebeck_coefficient_by_axis_microvolt_per_K": {"a": {"300 K": [-247, -93, -27, null], "600 K": [-279, -162, -53, null], "900 K": [-109, -196, -79, null]}, "c": {"300 K": [-249, -95, -26, null], "600 K": [-337, -165, -51, null], "900 K": [-324, -212, -73, null]}}, "conductivity_over_relaxation_time_1e18_per_ohm_m_s": {"300 K": [0.18, 1.6, 12, null], "600 K": [0.19, 1.5, 12, null], "900 K": [0.47, 1.5, 11, null]}, "conductivity_over_relaxation_time_by_axis_1e18_per_ohm_m_s": {"a": {"300 K": [0.18, 1.6, 12, null], "600 K": [0.19, 1.5, 12, null], "900 K": [0.51, 1.5, 11, null]}, "c": {"300 K": [0.18, 1.6, 12, null], "600 K": [0.18, 1.5, 12, null], "900 K": [0.37, 1.5, 11, null]}}, "undoped_seebeck_coefficient_microvolt_per_K": {"300 K": -226, "600 K": -135, "900 K": -114}, "undoped_seebeck_coefficient_with_scattering_by_density_of_states_microvolt_per_K": {"300 K": -592, "600 K": -313, "900 K": -226}, "undoped_seebeck_coefficient_by_axis_microvolt_per_K": {"a": {"300 K": -81, "600 K": -45, "900 K": -43}, "c": {"300 K": -724, "600 K": -435, "900 K": -344}}, "undoped_conductivity_over_relaxation_time_1e18_per_ohm_m_s": {"300 K": 0.00096, "600 K": 0.079, "900 K": 0.41}, "undoped_conductivity_over_relaxation_time_by_axis_1e18_per_ohm_m_s": {"a": {"300 K": 0.0011, "600 K": 0.091, "900 K": 0.47}, "c": {"300 K": 0.00065, "600 K": 0.055, "900 K": 0.29}}, "undoped_carriers_of_each_sign_per_cm3": {"300 K": 3600000000000000.0, "600 K": 3.4e+17, "900 K": 2e+18}, "fermi_level_above_the_conduction_band_bottom_eV": {"300 K": [0.0, 0.1, 0.41, null], "600 K": [-0.07, 0.08, 0.4, null], "900 K": [-0.09, 0.04, 0.39, null]}, "conductivity_mass_in_electron_masses": {"300 K": [0.16, 0.17, 0.24, null], "600 K": [0.17, 0.18, 0.24, null], "900 K": [0.19, 0.2, 0.25, null]}, "seebeck_mass_in_electron_masses": {"300 K": [0.14, 0.16, 0.19, null], "600 K": [0.15, 0.16, 0.19, null], "900 K": [0.16, 0.17, 0.19, null]}, "highest_power_factor_over_relaxation_time_1e10_W_per_m_K2_s": {"300 K": 1.5, "600 K": 4.2, "900 K": 7.5}, "doping_at_that_power_factor_per_cm3": {"300 K": 5e+18, "600 K": 2e+19, "900 K": 4e+19}, "seebeck_coefficient_at_that_power_factor_microvolt_per_K": {"300 K": -128, "600 K": -131, "900 K": -127}, "gap_of_these_bands_eV": 0.37}, "structure": {"cell": {"a": 4.249, "c": 41.767}, "sites": [["Cd", "3a", 0, 0, 0], ["Cd", "3a", 0, 0, 0.2364], ["Cd", "3a", 0, 0, 0.4906], ["Cd", "3a", 0, 0, 0.745], ["Te", "3a", 0, 0, 0.3038], ["S", "3a", 0, 0, 0.0603], ["S", "3a", 0, 0, 0.5514], ["S", "3a", 0, 0, 0.8058]], "relaxed_in": "r²SCAN+rVV10", "starting_structure": "a calculated one from the Alexandria database"}, "ground_state": {"method": "r²SCAN+rVV10", "program": "dft", "energy_above_hull_meV_per_atom": 39, "magnetic_order": "none"}, "notes_on_the_results": {"notes": ["The bands are r²SCAN's, corrected by a fit to HSE06's own levels at 37 k-points. Near the edges the fit misses a point that is left out of it by about 3 meV, on average.", "The bands have a gap of 0.37 eV, against a gap of 0.02 eV in r²SCAN with spin–orbit coupling. HSE06 was made self-consistent on a thin k-mesh, which can widen a narrow gap by about 0.05 eV.", "The sums count the calculated bands' states within 1.2 eV of the band edges, with BoltzTraP2's limit on the Fermi function's argument (fd._FD_XMAX) set to 60. For the second set, our script finds the mean squared velocity at each energy in bins of 0.005 meV, on up to eight randomly shifted k-meshes.", "BoltzTraP2 interpolated the bands from 312 k-points that symmetry leaves distinct, and misses further points near the edges by about 1 meV. The crystal's lattice planes lie up to 13.9 Å apart, so each k-point near a band edge was put on a line of 16 across the zone, at right angles to those planes. As a check, the sums were repeated with lines of half as many, and with a Fourier series that is smoother from one line to the next, each time with other random shifts. That changes the given tables of Seebeck coefficients and conductivities by 2% or less, with a coefficient's size taken as at least 86 μV/K and at most 500.", "The undoped crystal's own electrons and holes change the coefficient by 10 μV/K or more up to 10¹⁸ per cm³ at 600 K and up to 10¹⁹ at 900 K, and the second set's often at heavier doping and lower temperature too. Those values hang on the gap, and on giving electrons and holes the same relaxation time.", "A null Seebeck coefficient at one doping is where the Fermi level would lie over 0.5 eV beyond the gap, which wasn't calculated.", "The remaining notes are on the crystal's structure and ground state.", "In r²SCAN+rVV10, a gap as narrow as this crystal's is often half the real one, or less."]}, "run_times": {"this_property": ["r²SCAN single point, 2 runs (8 atoms): 4 s (49 k-points) and 18 s (196 k-points) on 4 vCPUs (Intel Xeon).", "r²SCAN single point with band energies, 2 runs (8 atoms, 121 k-points): 5 s (bands at 3 k-points) and 46 s (bands at 88 k-points) on 4 vCPUs.", "r²SCAN+SOC single point with band energies, 7 runs (8 atoms, 100 k-points): from 10 s (bands at 3 k-points) to 73 s (bands at 126 k-points) on 16 vCPUs, summing to 4.0 min.", "Gaussian-process model of a hybrid's correction to the bands, 3 runs: 1 s each on 4 vCPUs (AMD EPYC), summing to 3 s.", "HSE06+SOC single point with band energies, 2 runs (8 atoms, 16 k-points, light settings): 2.9 min (bands at 15 k-points) and 3.5 min (bands at 18 k-points) on 16 vCPUs (AMD EPYC).", "BoltzTraP2, band interpolation and Boltzmann transport, 3 runs (8 atoms, 8 bands): from 17 s to 27 s (both of those: 312 irreducible k-points) on 4 vCPUs (AMD EPYC), summing to 67 s.", "Together these used 2.9 vCPU-hours."]}}